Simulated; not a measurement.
{"subject": "Diffusion of Zn along the Σ9 (111)/(-1-15)[1-10] asymmetric tilt boundary of Cu (fcc)", "series": ["Solutes and the host's own atoms diffusing along the Σ9 (111)/(-1-15)[1-10] asymmetric tilt boundary of Cu (fcc), in which the moving element changes", "Diffusion of Zn along grain boundaries of Cu (fcc), in which the boundary changes", "Diffusion of Zn along the Σ9 (111)/(-1-15)[1-10] asymmetric tilt boundary of metals, in which the host changes"], "method": "Plane-wave PAW r²SCAN, at a cutoff of 450 eV, with no spin–orbit coupling, zero-point energy, tunnelling or entropy. The periodic cell has 216 sites and one defect, 7.6 Å from its images. Its size is fixed, as are the atoms at its second boundary, 13.3 Å away on one side and 11.8 Å on the other side. The perfect crystal's cell has 108 sites, and meshes that are about as dense. A learned potential proposed the defect's forms and the hops between them, some of several atoms at once, within about 4.5 Å of the boundary. An optimiser of ours then relaxed on r²SCAN's forces the forms that might be lowest, and the forms and saddles of the lowest routes, aiming at 0.03 eV/Å, on 3 k-points and with a Gaussian smearing of 0.25 eV. Those runs had no spin. It passed by those of the host's hops that the potential, corrected by the case's DFT results, put about 0.3 eV or more under their route's top. For some lesser hop it found only a path that stays under the route's top, and no saddle. Hops in which atoms pass from site to site in a ring round the cell were left out. Each relaxed hop was traced from end to end, in steps that move no atom by more than about 1 Å, so a short one may have no points but its ends and its top. No frequencies were calculated. Each energy is a single point on 24 k-points, with a search for lower electronic states, extrapolated from a smearing of 0.15 eV. There the program solves a few k-points and interpolates to the rest, and the search's trials take a coarser mesh. The other methods are such single points on r²SCAN's deciding structures, on 24 k-points, scaled to their own volume of Cu: PBEsol (360 eV, lengths × 0.9964) and RPBE (360 eV, lengths × 1.0269). Lengths, charges and moments are r²SCAN's. A route is a chain of hops that carries Zn on without end, at least partly along the named direction, and its migration barrier is its highest point over that defect's lowest form. A guest and its vacancy or extra atom travel together, within about half the cell's width, so routes on which they part are left out. Each activation energy counts from the lowest state in its own cell, so where the boundary binds the mover it can have a higher one than the crystal and still carry more. An activation energy adds the cost of forming that defect from the lowest state of Zn in the same cell, with the host's atoms taken from or given to the perfect crystal.", "known_errors": "In random cases without a gap, a second search, twice as hard and on another potential, changed the easiest direction's value by 0.03 eV on average (2% of the mean value), and by over 0.1 eV in 4 of 32, and the other direction's by 0.02 eV on average (1% of the mean value), and by over 0.1 eV in 3 of 32. In tests, mostly of metals' grain boundaries, a new search in a cell of about twice the area changed the easiest direction's value by 0.15 eV on average (8% of the mean value), and by over 0.1 eV in 7 of 12, and the other direction's by 0.13 eV on average (6% of the mean value), and by over 0.1 eV in 3 of 11. One ordered boundary or interface at 0 K isn't a real one, which is more disordered and has many routes.", "lab_check": "This sort missed its lab check, of activation energies in metals. Differences between guests in one metal were off by 0.41 eV, or 148% of their measured size. Differences between metals' self-diffusion were off by 0.50 eV, or 54% of their measured size. Most guests' measurements are of the triple product, which includes segregation, and were compared with the route's top over the guest in the perfect crystal. The median of three of our higher-energy boundaries stood for a polycrystal. Each was taken in its easiest direction, though a real polycrystal needs the harder ones too.", "clean_boundary": {"method": "r²SCAN", "crystal": "fcc", "sigma": 9, "disorientation_deg": 38.94, "energy_J_m2": 0.731, "excess_volume_A": 0.14, "work_of_separation_J_m2": 2.71, "roomiest_hole_radius_A": 1.91, "roomiest_hole_radius_in_the_bulk_A": 1.79, "repeat_in_coincidence_cells": 2, "found_by": "A search of 11,649 trials on interatomic potentials, ranked by the learned PET-MAD, varied the grains' slide, the boundary's number of atoms and its repeat, at the crystal's composition. r²SCAN relaxed the lowest candidates, and this is the lowest of those that ended soundly, or the simplest that ties with it. Another form lies within 3% of its energy. A candidate whose thin grains transformed to their middles fell lower, so this form is metastable in this cell."}, "doubts": ["Some of these results are doubtful; see the notes after them."], "in_the_perfect_crystal": [{"defect": "Zn on a site", "searched": {"PET-MAD": {"starts": 5, "forms": 1}, "r²SCAN": {"forms": 1}}, "forms": [{"form": "A", "Zn": {"neighbours_A": {"Cu": [2.54, 2.54, 2.54, 2.54, 2.54, 2.54, 2.54, 2.54, 2.54, 2.55, 2.55, 2.55]}, "next_atom_beyond_those_A": 3.58, "Voronoi_volume_A3": 11.6, "from_the_nearest_Cu_site_A": 0.0, "Bader_charge_e": 0.24}, "over_the_lowest_form_eV": {"r²SCAN": 0.0}}], "lowest_form_over_the_lowest_state_of_Zn_here_eV": {"r²SCAN": 0.0, "PBEsol": 0.0, "RPBE": 0.0}}, {"defect": "Zn in place of Cu, with one Cu vacancy", "searched": {"PET-MAD": {"starts": 20, "forms": 8, "paths": 21}, "r²SCAN": {"forms": 8, "paths": 2, "further_tops_looked_at": 9}}, "forms": [{"form": "A", "Zn": {"neighbours_A": {"Cu": [2.5, 2.51, 2.51, 2.51, 2.53, 2.53, 2.56, 2.56, 2.57, 2.57, 2.6]}, "next_atom_beyond_those_A": 3.5, "Voronoi_volume_A3": 12.6, "from_the_nearest_Cu_site_A": 0.07, "Bader_charge_e": 0.24}, "emptiest_Cu_site_before_it_was_emptied": {"neighbours_A": {"Cu": [2.53, 2.53, 2.53, 2.53, 2.53, 2.53, 2.53, 2.53, 2.53, 2.53, 2.53, 2.53]}, "next_atom_beyond_those_A": 3.58, "Voronoi_volume_A3": 11.4}, "nearest_atom_to_that_site_now_A": 2.46, "Zn_to_that_A": 2.46, "over_the_lowest_form_eV": {"r²SCAN": 0.0}}, {"form": "B", "Zn": {"neighbours_A": {"Cu": [2.54, 2.54, 2.54, 2.54, 2.54, 2.54, 2.55, 2.55, 2.55, 2.55, 2.55, 2.55]}, "next_atom_beyond_those_A": 3.58, "Voronoi_volume_A3": 11.7, "from_the_nearest_Cu_site_A": 0.0, "Bader_charge_e": 0.25}, "emptiest_Cu_site_before_it_was_emptied": {"neighbours_A": {"Cu": [2.53, 2.53, 2.53, 2.53, 2.53, 2.53, 2.53, 2.53, 2.53, 2.53, 2.53, 2.53]}, "next_atom_beyond_those_A": 3.58, "Voronoi_volume_A3": 11.4}, "nearest_atom_to_that_site_now_A": 2.49, "Zn_to_that_A": 7.58, "over_the_lowest_form_eV": {"r²SCAN": 0.06}}, {"form": "C", "Zn": {"neighbours_A": {"Cu": [2.53, 2.54, 2.54, 2.54, 2.54, 2.54, 2.55, 2.55, 2.55, 2.55, 2.55, 2.55]}, "next_atom_beyond_those_A": 3.57, "Voronoi_volume_A3": 11.7, "from_the_nearest_Cu_site_A": 0.01, "Bader_charge_e": 0.24}, "emptiest_Cu_site_before_it_was_emptied": {"neighbours_A": {"Cu": [2.53, 2.53, 2.53, 2.53, 2.53, 2.53, 2.53, 2.53, 2.53, 2.53, 2.53, 2.53]}, "next_atom_beyond_those_A": 3.58, "Voronoi_volume_A3": 11.4}, "nearest_atom_to_that_site_now_A": 2.49, "Zn_to_that_A": 4.37, "over_the_lowest_form_eV": {"r²SCAN": 0.07}}], "lowest_form_over_the_lowest_state_of_Zn_here_eV": {"r²SCAN": 1.09, "PBEsol": 1.18, "RPBE": 0.94}, "main_hops": [{"hop": 1, "between_forms": ["A", "A"], "atoms_that_move_A": [["Zn", 2.39]], "Zn_at_the_top": {"neighbours_A": {"Cu": [2.34, 2.35, 2.35, 2.35, 2.73, 2.73, 2.74, 2.74]}, "next_atom_beyond_those_A": 3.32, "Voronoi_volume_A3": 14.5, "Bader_charge_e": 0.32}, "top_over_its_two_ends_eV": {"r²SCAN": [0.59, 0.59]}, "top_over_the_lowest_form_eV": {"r²SCAN": 0.59}}, {"hop": 2, "between_forms": ["A", "C"], "atoms_that_move_A": [["Cu", 2.46]], "Cu_at_the_top": {"neighbours_A": {"Cu": [2.33, 2.34, 2.34, 2.34, 2.72, 2.72, 2.72, 2.72]}, "next_atom_beyond_those_A": 3.27, "Voronoi_volume_A3": 14.4, "Bader_charge_e": 0.08}, "top_over_its_two_ends_eV": {"r²SCAN": [0.81, 0.74]}, "top_over_the_lowest_form_eV": {"r²SCAN": 0.81}}], "lowest_route_in_any_direction": {"hops_in_a_repeat": 7, "repeat_A": 2.53, "highest_hop": 2, "migration_barrier_eV": {"r²SCAN": 0.81, "PBEsol": 0.82, "RPBE": 0.7}}}, {"defect": "Zn as an interstitial, or on a site beside an interstitial Cu atom", "not_calculated": "The learned potential put this defect's forms, and any routes that it found, over 1 eV above another's."}], "at_the_boundary": [{"defect": "Zn on a site", "searched": {"PET-MAD": {"starts": 42, "forms": 26}, "r²SCAN": {"forms": 12}}, "forms": [{"form": "A", "Zn": {"height_A": 1.09, "neighbours_A": {"Cu": [2.54, 2.54, 2.54, 2.54, 2.6, 2.6, 2.61, 2.61, 2.76, 2.76, 2.83, 2.83, 2.9, 3.27]}, "next_atom_beyond_those_A": 3.81, "Voronoi_volume_A3": 12.9, "from_the_nearest_Cu_site_A": 0.05, "Bader_charge_e": 0.26}, "over_the_lowest_form_eV": {"r²SCAN": 0.0}}, {"form": "B", "Zn": {"height_A": 1.01, "neighbours_A": {"Cu": [2.48, 2.48, 2.54, 2.54, 2.55, 2.56, 2.58, 2.58, 2.78, 2.78, 2.84, 2.84, 3.04, 3.12]}, "next_atom_beyond_those_A": 3.86, "Voronoi_volume_A3": 12.6, "from_the_nearest_Cu_site_A": 0.02, "Bader_charge_e": 0.26}, "over_the_lowest_form_eV": {"r²SCAN": 0.03}}, {"form": "C", "Zn": {"height_A": 1.38, "neighbours_A": {"Cu": [2.44, 2.49, 2.49, 2.54, 2.54, 2.58, 2.59, 2.63, 2.64, 2.74, 2.83, 2.84, 3.11]}, "next_atom_beyond_those_A": 3.49, "Voronoi_volume_A3": 12.4, "from_the_nearest_Cu_site_A": 0.05, "Bader_charge_e": 0.27}, "over_the_lowest_form_eV": {"r²SCAN": 0.06}}], "lowest_form_over_the_lowest_state_of_Zn_here_eV": {"r²SCAN": 0.0, "PBEsol": 0.0, "RPBE": 0.0}}, {"defect": "Zn in place of Cu, with one Cu vacancy", "searched": {"PET-MAD": {"starts": 292, "forms": 344, "paths": 778}, "r²SCAN": {"forms": 47, "paths": 32, "further_tops_looked_at": 23}}, "forms": [{"form": "A", "Zn": {"height_A": 0.74, "neighbours_A": {"Cu": [2.4, 2.45, 2.47, 2.59, 2.6, 2.64, 2.68, 2.7, 2.77, 2.78, 2.83, 2.83]}, "next_atom_beyond_those_A": 3.46, "Voronoi_volume_A3": 13.4, "from_the_nearest_Cu_site_A": 0.42, "Bader_charge_e": 0.27}, "emptiest_Cu_site_before_it_was_emptied": {"height_A": 0.35, "neighbours_A": {"Cu": [2.41, 2.41, 2.42, 2.42, 2.47, 2.47, 2.52, 2.53, 2.53, 2.53]}, "next_atom_beyond_those_A": 3.04, "Voronoi_volume_A3": 11.6}, "nearest_atom_to_that_site_now_A": 2.11, "Zn_to_that_A": 2.11, "host_atoms_well_off_their_sites": 3, "over_the_lowest_form_eV": {"r²SCAN": 0.0}}, {"form": "B", "Zn": {"height_A": 0.59, "neighbours_A": {"Cu": [2.39, 2.45, 2.46, 2.49, 2.5, 2.53, 2.54, 2.58, 2.6, 2.6, 2.87]}, "next_atom_beyond_those_A": 3.54, "Voronoi_volume_A3": 12.6, "from_the_nearest_Cu_site_A": 0.31, "Bader_charge_e": 0.23}, "emptiest_Cu_site_before_it_was_emptied": {"height_A": 2.2, "neighbours_A": {"Cu": [2.41, 2.41, 2.45, 2.46, 2.46, 2.47, 2.47, 2.53, 2.53, 2.54, 2.54]}, "next_atom_beyond_those_A": 3.13, "Voronoi_volume_A3": 11.1}, "nearest_atom_to_that_site_now_A": 2.12, "Zn_to_that_A": 2.12, "host_atoms_well_off_their_sites": 6, "over_the_lowest_form_eV": {"r²SCAN": 0.0}}, {"form": "C", "Zn": {"height_A": 0.67, "neighbours_A": {"Cu": [2.38, 2.52, 2.54, 2.54, 2.54, 2.54, 2.54, 2.54, 2.66, 2.66]}, "next_atom_beyond_those_A": 3.38, "Voronoi_volume_A3": 13.2, "from_the_nearest_Cu_site_A": 0.13, "Bader_charge_e": 0.25}, "emptiest_Cu_site_before_it_was_emptied": {"height_A": 0.35, "neighbours_A": {"Cu": [2.41, 2.41, 2.42, 2.42, 2.47, 2.47, 2.52, 2.53, 2.53, 2.53]}, "next_atom_beyond_those_A": 3.04, "Voronoi_volume_A3": 11.6}, "nearest_atom_to_that_site_now_A": 2.16, "Zn_to_that_A": 2.4, "host_atoms_well_off_their_sites": 3, "over_the_lowest_form_eV": {"r²SCAN": 0.02}}, {"form": "D", "Zn": {"height_A": 0.7, "neighbours_A": {"Cu": [2.49, 2.49, 2.5, 2.54, 2.54, 2.55, 2.55, 2.71, 2.71, 2.82]}, "next_atom_beyond_those_A": 3.27, "Voronoi_volume_A3": 14.4, "from_the_nearest_Cu_site_A": 0.31, "Bader_charge_e": 0.27}, "emptiest_Cu_site_before_it_was_emptied": {"height_A": 1.18, "neighbours_A": {"Cu": [2.43, 2.46, 2.46, 2.53, 2.53, 2.57, 2.57, 2.66, 2.66, 2.76, 2.82, 2.82, 2.94]}, "next_atom_beyond_those_A": 3.51, "Voronoi_volume_A3": 12.3}, "nearest_atom_to_that_site_now_A": 2.13, "Zn_to_that_A": 2.13, "over_the_lowest_form_eV": {"r²SCAN": 0.25}}, {"form": "E", "Zn": {"height_A": 1.53, "neighbours_A": {"Cu": [2.38, 2.44, 2.5, 2.51, 2.53, 2.54, 2.57, 2.59, 2.62, 2.67]}, "next_atom_beyond_those_A": 3.27, "Voronoi_volume_A3": 13.0, "from_the_nearest_Cu_site_A": 0.11, "Bader_charge_e": 0.25}, "emptiest_Cu_site_before_it_was_emptied": {"height_A": 1.55, "neighbours_A": {"Cu": [2.4, 2.47, 2.47, 2.52, 2.52, 2.53, 2.53, 2.53, 2.56, 2.57, 2.57]}, "next_atom_beyond_those_A": 3.41, "Voronoi_volume_A3": 11.8}, "nearest_atom_to_that_site_now_A": 2.21, "Zn_to_that_A": 2.43, "over_the_lowest_form_eV": {"r²SCAN": 0.25}}, {"form": "F", "Zn": {"height_A": 1.18, "neighbours_A": {"Cu": [2.44, 2.46, 2.46, 2.53, 2.54, 2.54, 2.58, 2.69, 2.73, 2.85, 2.86, 2.93]}, "next_atom_beyond_those_A": 3.49, "Voronoi_volume_A3": 13.0, "from_the_nearest_Cu_site_A": 0.02, "Bader_charge_e": 0.26}, "emptiest_Cu_site_before_it_was_emptied": {"height_A": 3.41, "neighbours_A": {"Cu": [2.43, 2.43, 2.43, 2.51, 2.51, 2.53, 2.53, 2.55, 2.55, 2.66, 2.66, 2.71]}, "next_atom_beyond_those_A": 3.28, "Voronoi_volume_A3": 11.5}, "nearest_atom_to_that_site_now_A": 2.3, "Zn_to_that_A": 2.67, "over_the_lowest_form_eV": {"r²SCAN": 0.27}}, {"form": "G", "Zn": {"height_A": 1.53, "neighbours_A": {"Cu": [2.39, 2.47, 2.49, 2.54, 2.54, 2.55, 2.55, 2.55, 2.57, 2.58, 2.6]}, "next_atom_beyond_those_A": 3.43, "Voronoi_volume_A3": 11.9, "from_the_nearest_Cu_site_A": 0.04, "Bader_charge_e": 0.21}, "emptiest_Cu_site_before_it_was_emptied": {"height_A": 0.7, "neighbours_A": {"Cu": [2.4, 2.43, 2.52, 2.53, 2.53, 2.53, 2.53, 2.54, 2.54, 2.6, 2.6]}, "next_atom_beyond_those_A": 3.49, "Voronoi_volume_A3": 11.8}, "nearest_atom_to_that_site_now_A": 2.2, "Zn_to_that_A": 3.45, "over_the_lowest_form_eV": {"r²SCAN": 0.33}}, {"form": "H", "Zn": {"height_A": 0.68, "neighbours_A": {"Cu": [2.42, 2.44, 2.53, 2.54, 2.57, 2.57, 2.57, 2.57, 2.59, 2.6, 2.62]}, "next_atom_beyond_those_A": 3.44, "Voronoi_volume_A3": 12.2, "from_the_nearest_Cu_site_A": 0.05, "Bader_charge_e": 0.22}, "emptiest_Cu_site_before_it_was_emptied": {"height_A": 1.18, "neighbours_A": {"Cu": [2.43, 2.46, 2.46, 2.53, 2.53, 2.57, 2.57, 2.66, 2.66, 2.76, 2.82, 2.82, 2.94]}, "next_atom_beyond_those_A": 3.51, "Voronoi_volume_A3": 12.3}, "nearest_atom_to_that_site_now_A": 2.26, "Zn_to_that_A": 3.47, "over_the_lowest_form_eV": {"r²SCAN": 0.38}}, {"form": "I", "Zn": {"height_A": 3.36, "neighbours_A": {"Cu": [2.42, 2.43, 2.44, 2.52, 2.52, 2.55, 2.55, 2.59, 2.61, 2.67, 2.75]}, "next_atom_beyond_those_A": 3.16, "Voronoi_volume_A3": 12.6, "from_the_nearest_Cu_site_A": 0.06, "Bader_charge_e": 0.26}, "emptiest_Cu_site_before_it_was_emptied": {"height_A": 1.18, "neighbours_A": {"Cu": [2.43, 2.46, 2.46, 2.53, 2.53, 2.57, 2.57, 2.66, 2.66, 2.76, 2.82, 2.82, 2.94]}, "next_atom_beyond_those_A": 3.51, "Voronoi_volume_A3": 12.3}, "nearest_atom_to_that_site_now_A": 2.28, "Zn_to_that_A": 2.61, "over_the_lowest_form_eV": {"r²SCAN": 0.39}}], "lowest_form_over_the_lowest_state_of_Zn_here_eV": {"r²SCAN": 0.73, "PBEsol": 0.78, "RPBE": 0.64}, "main_hops": [{"hop": 1, "between_forms": ["G", "one that isn't listed"], "atoms_that_move_A": [["Cu", 2.41]], "Cu_at_the_top": {"height_A": 0.58, "neighbours_A": {"Cu": [2.39, 2.4, 2.43, 2.51, 2.59, 2.65, 2.73, 2.9, 3.07, 3.09, 3.1], "Zn": [2.41]}, "next_atom_beyond_those_A": 3.45, "Voronoi_volume_A3": 13.7, "Bader_charge_e": 0.01}, "top_over_the_lowest_form_eV": {"r²SCAN": 0.43}}, {"hop": 2, "between_forms": ["E", "E"], "atoms_that_move_A": [["Zn", 2.32]], "Zn_at_the_top": {"height_A": 1.36, "neighbours_A": {"Cu": [2.35, 2.37, 2.43, 2.51, 2.51, 2.65, 2.65, 2.91, 2.91]}, "next_atom_beyond_those_A": 3.31, "Voronoi_volume_A3": 14.5, "Bader_charge_e": 0.3}, "top_over_its_two_ends_eV": {"r²SCAN": [0.21, 0.21]}, "top_over_the_lowest_form_eV": {"r²SCAN": 0.45}}, {"hop": 3, "between_forms": ["G", "E"], "atoms_that_move_A": [["Cu", 2.03]], "Cu_at_the_top": {"height_A": 0.5, "neighbours_A": {"Cu": [2.38, 2.46, 2.49, 2.67, 2.74, 2.8, 2.86, 2.92, 3.01], "Zn": [2.75]}, "next_atom_beyond_those_A": 3.09, "Voronoi_volume_A3": 15.0, "Bader_charge_e": 0.12}, "top_over_its_two_ends_eV": {"r²SCAN": [0.2, 0.28]}, "top_over_the_lowest_form_eV": {"r²SCAN": 0.53}}, {"hop": 4, "between_forms": ["I", "F"], "atoms_that_move_A": [["Zn", 2.61]], "Zn_at_the_top": {"height_A": 2.39, "neighbours_A": {"Cu": [2.3, 2.36, 2.39, 2.44, 2.52, 2.63, 2.7, 2.75]}, "next_atom_beyond_those_A": 3.11, "Voronoi_volume_A3": 14.3, "Bader_charge_e": 0.3}, "top_over_its_two_ends_eV": {"r²SCAN": [0.36, 0.48]}, "top_over_the_lowest_form_eV": {"r²SCAN": 0.75}}, {"hop": 5, "between_forms": ["I", "one that isn't listed"], "atoms_that_move_A": [["Cu", 2.27]], "Cu_at_the_top": {"height_A": 0.67, "neighbours_A": {"Cu": [2.3, 2.4, 2.42, 2.44, 2.63, 2.67, 2.75, 2.77]}, "next_atom_beyond_those_A": 3.1, "Voronoi_volume_A3": 14.5, "Bader_charge_e": 0.08}, "top_over_the_lowest_form_eV": {"r²SCAN": 0.77}}, {"hop": 6, "between_forms": ["one that isn't listed", "one that isn't listed"], "atoms_that_move_A": [["Cu", 2.25]], "Cu_at_the_top": {"height_A": 2.77, "neighbours_A": {"Cu": [2.28, 2.46, 2.48, 2.52, 2.69, 2.77, 2.83], "Zn": [2.36]}, "next_atom_beyond_those_A": 3.06, "Voronoi_volume_A3": 14.2, "Bader_charge_e": 0.06}, "top_over_the_lowest_form_eV": {"r²SCAN": 0.77}}, {"hop": 7, "between_forms": ["H", "D"], "atoms_that_move_A": [["Cu", 2.48]], "Cu_at_the_top": {"height_A": 0.97, "neighbours_A": {"Cu": [2.29, 2.41, 2.52, 2.54, 2.61], "Zn": [2.48]}, "next_atom_beyond_those_A": 2.99, "Voronoi_volume_A3": 15.4, "Bader_charge_e": 0.09}, "top_over_its_two_ends_eV": {"r²SCAN": [0.4, 0.54]}, "top_over_the_lowest_form_eV": {"r²SCAN": 0.79}}], "lowest_route_along_[1-10]": {"hops_in_a_repeat": 5, "repeat_A": {"[1-10]": 2.53, "[11-2]": 0.0}, "highest_hop": 3, "migration_barrier_eV": {"r²SCAN": 0.53, "PBEsol": 0.54, "RPBE": 0.42}}, "lowest_route_along_[11-2]": {"highest_hop": 7, "migration_barrier_eV": {"r²SCAN": 0.79, "PBEsol": 0.87, "RPBE": 0.66}}}, {"defect": "Zn as an interstitial, or on a site beside an interstitial Cu atom", "searched": {"PET-MAD": {"starts": 278, "forms": 120, "paths": 791}, "r²SCAN": {"forms": 34, "paths": 12, "further_tops_looked_at": 15}}, "forms": [{"form": "A", "Zn": {"height_A": 1.13, "neighbours_A": {"Cu": [2.53, 2.53, 2.56, 2.57, 2.59, 2.59, 2.61, 2.64, 2.78, 2.82, 2.95, 2.96, 3.01, 3.24, 3.27]}, "next_atom_beyond_those_A": 3.8, "Voronoi_volume_A3": 13.4, "from_the_nearest_Cu_site_A": 0.07, "Bader_charge_e": 0.29}, "Cu_atom_farthest_off_a_site": {"height_A": 0.04, "neighbours_A": {"Cu": [2.16, 2.24, 2.31, 2.38, 2.4, 2.46, 2.48, 2.59, 2.64]}, "next_atom_beyond_those_A": 3.01, "Voronoi_volume_A3": 10.9, "from_the_nearest_Cu_site_A": 1.24}, "Zn_to_that_A": 3.01, "host_atoms_well_off_their_sites": 2, "over_the_lowest_form_eV": {"r²SCAN": 0.0}}, {"form": "B", "Zn": {"height_A": 0.69, "neighbours_A": {"Cu": [2.44, 2.46, 2.5, 2.53, 2.58, 2.58, 2.59, 2.59, 2.62, 2.63, 2.7]}, "next_atom_beyond_those_A": 3.45, "Voronoi_volume_A3": 12.5, "from_the_nearest_Cu_site_A": 0.09, "Bader_charge_e": 0.22}, "Cu_atom_farthest_off_a_site": {"height_A": 0.04, "neighbours_A": {"Cu": [2.16, 2.24, 2.3, 2.38, 2.4, 2.44, 2.47, 2.56, 2.66]}, "next_atom_beyond_those_A": 3.08, "Voronoi_volume_A3": 10.9, "from_the_nearest_Cu_site_A": 1.25}, "Zn_to_that_A": 4.19, "host_atoms_well_off_their_sites": 2, "over_the_lowest_form_eV": {"r²SCAN": 0.07}}, {"form": "C", "Zn": {"height_A": 0.74, "neighbours_A": {"Cu": [2.42, 2.49, 2.51, 2.52, 2.57, 2.58, 2.58, 2.6, 2.61, 2.61, 2.71]}, "next_atom_beyond_those_A": 3.26, "Voronoi_volume_A3": 12.5, "from_the_nearest_Cu_site_A": 0.13, "Bader_charge_e": 0.26}, "Cu_atom_farthest_off_a_site": {"height_A": 0.04, "neighbours_A": {"Cu": [2.16, 2.25, 2.29, 2.37, 2.45, 2.47, 2.55, 2.71], "Zn": [2.42]}, "next_atom_beyond_those_A": 3.01, "Voronoi_volume_A3": 10.9, "from_the_nearest_Cu_site_A": 1.25}, "Zn_to_that_A": 2.42, "host_atoms_well_off_their_sites": 2, "over_the_lowest_form_eV": {"r²SCAN": 0.09}}, {"form": "D", "Zn": {"height_A": 1.97, "neighbours_A": {"Cu": [2.18, 2.28, 2.35, 2.41, 2.41, 2.46, 2.57, 2.65, 2.74]}, "next_atom_beyond_those_A": 2.81, "Voronoi_volume_A3": 11.3, "from_the_nearest_Cu_site_A": 0.92, "Bader_charge_e": 0.19}, "Cu_atom_farthest_off_a_site": {"height_A": 0.02, "neighbours_A": {"Zn": [2.18], "Cu": [2.24, 2.29, 2.38, 2.41, 2.47, 2.47, 2.58, 2.68]}, "next_atom_beyond_those_A": 3.01, "Voronoi_volume_A3": 10.9, "from_the_nearest_Cu_site_A": 1.26}, "Zn_to_that_A": 2.18, "host_atoms_well_off_their_sites": 1, "over_the_lowest_form_eV": {"r²SCAN": 0.16}}, {"form": "E", "Zn": {"height_A": 0.51, "neighbours_A": {"Cu": [2.48, 2.52, 2.53, 2.54, 2.58, 2.6, 2.62, 2.62, 2.62, 2.63, 2.65, 2.97]}, "next_atom_beyond_those_A": 3.43, "Voronoi_volume_A3": 12.7, "from_the_nearest_Cu_site_A": 0.16, "Bader_charge_e": 0.28}, "Cu_atom_farthest_off_a_site": {"height_A": 0.15, "neighbours_A": {"Cu": [2.17, 2.22, 2.34, 2.35, 2.36, 2.42, 2.57, 2.64], "Zn": [2.48]}, "next_atom_beyond_those_A": 3.08, "Voronoi_volume_A3": 10.8, "from_the_nearest_Cu_site_A": 1.22}, "Zn_to_that_A": 2.48, "host_atoms_well_off_their_sites": 2, "over_the_lowest_form_eV": {"r²SCAN": 0.2}}, {"form": "F", "Zn": {"height_A": 0.39, "neighbours_A": {"Cu": [2.42, 2.43, 2.44, 2.45, 2.46, 2.48, 2.5, 2.53, 2.53, 2.55, 2.6]}, "next_atom_beyond_those_A": 3.24, "Voronoi_volume_A3": 11.3, "from_the_nearest_Cu_site_A": 0.02, "Bader_charge_e": 0.2}, "Cu_atom_farthest_off_a_site": {"height_A": 0.12, "neighbours_A": {"Cu": [2.16, 2.23, 2.31, 2.36, 2.37, 2.43, 2.46, 2.61, 2.64]}, "next_atom_beyond_those_A": 3.03, "Voronoi_volume_A3": 10.8, "from_the_nearest_Cu_site_A": 1.17}, "Zn_to_that_A": 4.97, "host_atoms_well_off_their_sites": 2, "over_the_lowest_form_eV": {"r²SCAN": 0.29}}], "lowest_form_over_the_lowest_state_of_Zn_here_eV": {"r²SCAN": 1.15, "PBEsol": 1.2, "RPBE": 1.01}, "main_hops": [{"hop": 1, "between_forms": ["D", "D"], "atoms_that_move_A": [["Zn", 2.26], ["Cu", 1.3], ["Cu", 1.3]], "Zn_at_the_top": {"height_A": 1.92, "neighbours_A": {"Cu": [2.25, 2.26, 2.28, 2.29, 2.43, 2.43, 2.48]}, "next_atom_beyond_those_A": 2.8, "Voronoi_volume_A3": 11.7, "Bader_charge_e": 0.18}, "top_over_its_two_ends_eV": {"r²SCAN": [0.17, 0.17]}, "top_over_the_lowest_form_eV": {"r²SCAN": 0.33}}, {"hop": 2, "between_forms": ["E", "F"], "atoms_that_move_A": [["Zn", 2.68], ["Cu", 2.62], ["Cu", 2.61], ["Cu", 2.51], ["Cu", 0.81]], "Zn_at_the_top": {"height_A": 0.45, "neighbours_A": {"Cu": [2.43, 2.44, 2.45, 2.52, 2.54, 2.56, 2.6, 2.61, 2.65, 2.66]}, "next_atom_beyond_those_A": 3.32, "Voronoi_volume_A3": 13.0, "Bader_charge_e": 0.24}, "top_over_its_two_ends_eV": {"r²SCAN": [1.6, 1.51]}, "top_over_the_lowest_form_eV": {"r²SCAN": 1.79}}], "lowest_route_along_[1-10]": {"hops_in_a_repeat": 2, "repeat_A": {"[1-10]": 2.53, "[11-2]": 0.0}, "highest_hop": 1, "migration_barrier_eV": {"r²SCAN": 0.33, "PBEsol": 0.34, "RPBE": 0.29}}, "lowest_route_along_[11-2]": {"highest_hop": 2, "migration_barrier_eV": {"r²SCAN": 1.79, "PBEsol": 1.91, "RPBE": 1.57}}}], "result": {"in the perfect crystal": {"carried_in_r²SCAN_by": "Zn in place of Cu, with one Cu vacancy", "activation_energy_eV": {"r²SCAN": 1.91, "PBEsol": 2.01, "RPBE": 1.64}}, "along [1-10]": {"carried_in_r²SCAN_by": "Zn in place of Cu, with one Cu vacancy", "activation_energy_eV": {"r²SCAN": 1.26, "PBEsol": 1.32, "RPBE": 1.07}}, "along [11-2]": {"carried_in_r²SCAN_by": "Zn in place of Cu, with one Cu vacancy", "activation_energy_eV": {"r²SCAN": 1.51, "PBEsol": 1.65, "RPBE": 1.3}}, "segregation_energy_eV_negative_if_bound": {"r²SCAN": -0.12, "PBEsol": -0.13, "RPBE": -0.11}, "easiest_top_over_the_lowest_state_in_the_perfect_crystal_eV": {"r²SCAN": 1.14, "PBEsol": 1.19, "RPBE": 0.96}, "easiest_direction_less_the_perfect_crystal_eV": {"r²SCAN": -0.65, "PBEsol": -0.69, "RPBE": -0.57}, "agreement": "The methods agree on the sign. In r²SCAN, PBEsol and RPBE the activation energy is lower along the boundary. They span 0.12 eV, or 17% of the largest.", "with_the_segregation_energy_counted": {"about": "That difference plus the segregation energy is the change in the activation energy of the flux of Zn, while it's dilute and in equilibrium with the perfect crystal. A strongly bound one soon fills its sites, and then gains less.", "easiest_direction_less_the_perfect_crystal_eV": {"r²SCAN": -0.77, "PBEsol": -0.81, "RPBE": -0.68}, "agreement": "The methods agree on the sign. In r²SCAN, PBEsol and RPBE that flux has a lower activation energy along the boundary. They span 0.13 eV, or 16% of the largest."}, "log10_rates": {"about": "The common logarithm of (kT/h) exp(−E/kT), per second, with that activation energy as E. The prefactor is assumed, and entropies and correlation are left out, so it may be off by a few powers of ten.", "at_100_C": {"easiest direction": {"r²SCAN": -4.1, "PBEsol": -4.9, "RPBE": -1.6, "spread": 3.3}, "perfect crystal": {"r²SCAN": -12.9, "PBEsol": -14.3, "RPBE": -9.3, "spread": 5.0}}, "at_400_C": {"easiest direction": {"r²SCAN": 3.7, "PBEsol": 3.3, "RPBE": 5.1, "spread": 1.8}, "perfect crystal": {"r²SCAN": -1.2, "PBEsol": -1.9, "RPBE": 0.9, "spread": 2.8}}}}, "structures": {"of": "Zn in place of Cu, with one Cu vacancy, at the boundary, relaxed in r²SCAN", "cell_A": [[7.5851, 0.0, 0.0], [0.0, 13.1378, 0.0], [0.0, 6.1468, 25.0538]], "boundary_at_z_A": 12.53, "symbols": "Cu Cu Cu Cu Cu Cu Cu Cu Cu Cu Cu Cu Cu Cu Cu Cu Cu Cu Cu Cu Cu Cu Cu Cu Cu Cu Cu Cu Cu Cu Cu Cu Cu Cu Cu Cu Cu Cu Cu Cu Cu Cu Cu Cu Cu Cu Cu Cu Cu Cu Cu Cu Cu Cu Cu Cu Cu Cu Cu Cu Cu Cu Cu Cu Cu Cu Cu Cu Cu Cu Cu Cu Cu Cu Cu Cu Cu Cu Cu Cu Cu Cu Cu Cu Cu Cu Cu Cu Cu Cu Cu Cu Cu Cu Cu Cu Cu Cu Cu Cu Cu Cu Cu Cu Cu Cu Cu Cu Cu Cu Cu Cu Cu Cu Cu Cu Cu Cu Cu Cu Cu Cu Cu Cu Cu Cu Cu Cu Cu Cu Cu Cu Cu Cu Cu Cu Cu Cu Cu Cu Cu Cu Cu Cu Cu Cu Cu Cu Cu Cu Cu Cu Cu Cu Cu Cu Cu Cu Cu Cu Cu Cu Cu Cu Cu Cu Cu Cu Cu Cu Cu Cu Cu Cu Cu Cu Cu Cu Cu Cu Cu Cu Cu Cu Cu Cu Cu Cu Cu Cu Cu Cu Cu Cu Cu Cu Cu Cu Cu Cu Cu Cu Cu Cu Cu Cu Cu Cu Cu Cu Cu Cu Cu Cu Zn", "lowest_form_A": [[1.9, 10.55, 0.31], [0.63, 3.9, 0.61], [0.63, 8.4, 0.72], [0.63, 12.74, 0.75], [1.9, 6.12, 0.78], [1.9, 1.79, 0.84], [0.63, 15.67, 23.06], [1.9, 9.43, 23.23], [0.63, 18.06, 23.55], [0.63, 11.55, 23.76], [1.9, 13.73, 23.87], [0.63, 7.41, 23.9], [4.42, 10.55, 0.31], [3.16, 3.9, 0.61], [3.16, 8.4, 0.72], [3.16, 12.74, 0.75], [4.42, 6.12, 0.78], [4.42, 1.79, 0.84], [3.16, 15.67, 23.06], [4.42, 9.43, 23.23], [3.16, 18.06, 23.55], [3.16, 11.55, 23.76], [4.42, 13.73, 23.87], [3.16, 7.41, 23.9], [6.95, 10.55, 0.31], [5.69, 3.9, 0.61], [5.69, 8.4, 0.72], [5.69, 12.74, 0.75], [6.95, 6.12, 0.78], [6.95, 1.79, 0.84], [5.69, 15.67, 23.06], [6.95, 9.43, 23.23], [5.69, 18.06, 23.55], [5.69, 11.55, 23.76], [6.95, 13.73, 23.87], [5.69, 7.41, 23.9], [0.63, 9.9, 2.63], [1.9, 12.03, 2.74], [1.9, 7.66, 2.77], [1.9, 3.3, 2.79], [0.63, 5.45, 2.82], [0.63, 1.09, 2.84], [1.9, 9.15, 4.76], [0.64, 11.32, 4.78], [0.64, 6.94, 4.84], [1.9, 13.51, 4.85], [0.64, 2.57, 4.87], [1.9, 4.74, 4.91], [0.64, 8.42, 6.85], [1.9, 10.6, 6.84], [0.64, 12.8, 6.87], [1.9, 6.22, 6.94], [1.9, 1.86, 6.92], [0.64, 4.01, 7.01], [1.91, 12.08, 8.89], [1.91, 7.71, 8.95], [0.64, 9.88, 8.91], [0.64, 5.49, 9.02], [0.65, 14.28, 8.94], [1.9, 3.28, 9.15], [0.68, 11.38, 10.93], [0.65, 7.02, 11.0], [1.91, 13.55, 10.94], [1.91, 4.77, 11.12], [1.92, 9.24, 11.04], [0.65, 15.74, 11.41], [0.65, 5.65, 13.05], [1.91, 7.87, 13.05], [1.9, 14.26, 13.2], [0.63, 8.54, 15.13], [1.9, 3.56, 13.59], [0.67, 12.63, 14.67], [1.9, 6.35, 15.01], [0.64, 15.11, 15.21], [1.91, 10.71, 15.72], [0.64, 4.38, 15.81], [1.9, 13.41, 16.64], [0.63, 6.89, 17.0], [0.63, 9.27, 17.44], [1.9, 15.83, 17.27], [0.63, 11.65, 17.85], [1.9, 5.05, 17.97], [0.64, 14.16, 18.69], [1.9, 7.64, 19.0], [0.64, 16.55, 19.38], [1.9, 10.02, 19.46], [1.9, 12.42, 19.92], [0.63, 5.8, 20.03], [1.9, 14.93, 20.79], [0.63, 8.41, 21.09], [0.63, 10.8, 21.46], [1.9, 17.25, 21.49], [0.63, 13.18, 21.89], [1.9, 6.51, 22.03], [3.16, 9.9, 2.63], [4.43, 12.03, 2.74], [4.43, 7.66, 2.77], [4.43, 3.3, 2.79], [3.16, 5.45, 2.82], [3.16, 1.09, 2.84], [4.43, 9.15, 4.76], [3.16, 11.32, 4.78], [3.16, 6.94, 4.84], [4.43, 13.51, 4.85], [3.17, 2.58, 4.87], [4.43, 4.74, 4.91], [3.17, 8.42, 6.86], [4.43, 10.6, 6.84], [3.16, 12.8, 6.87], [4.43, 6.22, 6.94], [4.43, 1.86, 6.92], [3.17, 4.01, 7.01], [4.42, 12.08, 8.88], [4.43, 7.71, 8.94], [3.17, 9.88, 8.92], [3.17, 5.49, 9.02], [3.16, 14.28, 8.95], [4.43, 3.28, 9.15], [3.14, 11.38, 10.94], [3.18, 7.02, 11.0], [4.43, 13.59, 10.92], [4.43, 4.77, 11.12], [4.43, 9.25, 11.04], [3.16, 15.73, 11.41], [4.45, 12.05, 12.8], [3.16, 5.65, 13.05], [4.43, 7.86, 13.05], [4.43, 14.4, 13.21], [3.18, 10.1, 13.25], [4.43, 3.64, 13.65], [3.13, 12.62, 14.66], [4.42, 6.34, 15.0], [3.16, 15.11, 15.21], [3.16, 8.54, 15.13], [4.43, 10.72, 15.66], [3.16, 4.37, 15.8], [4.42, 13.43, 16.65], [3.16, 6.9, 17.0], [3.17, 9.27, 17.44], [4.42, 15.84, 17.28], [3.17, 11.65, 17.85], [4.42, 5.06, 17.98], [3.16, 14.16, 18.69], [4.43, 7.64, 19.0], [3.16, 16.55, 19.38], [4.43, 10.03, 19.46], [4.43, 12.42, 19.91], [3.16, 5.8, 20.03], [4.43, 14.93, 20.79], [3.16, 8.41, 21.09], [3.16, 10.8, 21.46], [4.42, 17.25, 21.49], [3.16, 13.18, 21.89], [4.42, 6.51, 22.03], [5.69, 9.9, 2.63], [6.96, 12.03, 2.74], [6.96, 7.66, 2.77], [6.96, 3.3, 2.8], [5.69, 5.45, 2.82], [5.69, 1.09, 2.84], [6.96, 9.15, 4.76], [5.69, 11.32, 4.78], [5.69, 6.94, 4.84], [6.96, 13.51, 4.85], [5.69, 2.57, 4.87], [6.96, 4.74, 4.91], [5.7, 8.41, 6.85], [6.96, 10.6, 6.84], [5.7, 12.8, 6.87], [6.96, 6.22, 6.94], [6.96, 1.86, 6.92], [5.69, 4.01, 7.01], [6.97, 12.08, 8.88], [6.96, 7.71, 8.94], [5.7, 9.87, 8.89], [5.7, 5.49, 9.03], [5.7, 14.28, 8.94], [6.96, 3.27, 9.15], [5.7, 11.36, 10.86], [5.7, 7.04, 11.0], [6.97, 13.6, 10.92], [6.97, 4.78, 11.12], [6.97, 9.24, 11.03], [5.7, 15.75, 11.4], [6.94, 12.07, 12.79], [5.69, 5.67, 13.04], [6.97, 7.86, 13.05], [6.97, 14.42, 13.21], [5.72, 10.02, 13.23], [6.96, 3.65, 13.66], [5.7, 12.69, 14.74], [6.96, 6.34, 15.0], [5.69, 15.15, 15.23], [5.69, 8.53, 15.14], [6.96, 10.73, 15.69], [5.69, 4.4, 15.84], [6.97, 13.43, 16.65], [5.69, 6.89, 17.0], [5.69, 9.28, 17.43], [6.96, 15.84, 17.28], [5.69, 11.66, 17.83], [6.96, 5.06, 17.98], [5.69, 14.16, 18.68], [6.96, 7.64, 19.0], [5.69, 16.55, 19.37], [6.95, 10.03, 19.46], [6.95, 12.42, 19.91], [5.69, 5.8, 20.04], [6.96, 14.93, 20.79], [5.69, 8.41, 21.1], [5.68, 10.8, 21.46], [6.95, 17.25, 21.49], [5.69, 13.18, 21.9], [6.95, 6.51, 22.03], [0.73, 10.16, 13.27]], "top_of_the_easiest_route_A": [[1.9, 10.55, 0.31], [0.63, 3.9, 0.61], [0.63, 8.4, 0.72], [0.63, 12.74, 0.75], [1.9, 6.12, 0.78], [1.9, 1.79, 0.84], [0.63, 15.67, 23.06], [1.9, 9.43, 23.23], [0.63, 18.06, 23.55], [0.63, 11.55, 23.76], [1.9, 13.73, 23.87], [0.63, 7.41, 23.9], [4.42, 10.55, 0.31], [3.16, 3.9, 0.61], [3.16, 8.4, 0.72], [3.16, 12.74, 0.75], [4.42, 6.12, 0.78], [4.42, 1.79, 0.84], [3.16, 15.67, 23.06], [4.42, 9.43, 23.23], [3.16, 18.06, 23.55], [3.16, 11.55, 23.76], [4.42, 13.73, 23.87], [3.16, 7.41, 23.9], [6.95, 10.55, 0.31], [5.69, 3.9, 0.61], [5.69, 8.4, 0.72], [5.69, 12.74, 0.75], [6.95, 6.12, 0.78], [6.95, 1.79, 0.84], [5.69, 15.67, 23.06], [6.95, 9.43, 23.23], [5.69, 18.06, 23.55], [5.69, 11.55, 23.76], [6.95, 13.73, 23.87], [5.69, 7.41, 23.9], [0.63, 9.91, 2.62], [1.9, 12.04, 2.75], [1.9, 7.68, 2.76], [1.9, 3.3, 2.79], [0.64, 5.46, 2.81], [0.63, 1.09, 2.84], [1.9, 9.17, 4.75], [0.64, 11.33, 4.79], [0.64, 6.96, 4.82], [1.9, 13.52, 4.86], [0.64, 2.58, 4.88], [1.9, 4.76, 4.88], [0.64, 8.44, 6.84], [1.9, 10.62, 6.86], [0.64, 12.81, 6.88], [1.9, 6.25, 6.89], [1.9, 1.86, 6.95], [0.64, 4.03, 6.96], [1.91, 12.11, 8.88], [1.91, 7.75, 8.93], [0.64, 9.89, 8.95], [0.64, 5.53, 8.94], [0.64, 14.29, 9.0], [1.9, 3.29, 9.08], [0.64, 11.4, 10.87], [0.65, 7.07, 10.94], [1.91, 4.82, 10.97], [1.92, 9.3, 11.17], [0.65, 15.8, 11.48], [1.92, 11.82, 12.88], [0.64, 5.52, 12.9], [1.9, 7.68, 13.02], [2.03, 14.38, 13.23], [0.64, 9.82, 13.56], [1.91, 3.6, 13.75], [0.65, 12.76, 14.68], [1.9, 6.09, 14.88], [0.65, 15.12, 15.24], [1.9, 8.48, 15.34], [1.9, 10.9, 15.73], [0.64, 4.31, 15.95], [1.91, 13.42, 16.68], [0.64, 6.87, 16.85], [0.64, 9.28, 17.36], [1.91, 15.81, 17.35], [0.64, 11.65, 17.88], [1.9, 5.09, 18.0], [0.64, 14.14, 18.74], [1.9, 7.61, 18.89], [0.64, 16.57, 19.4], [1.9, 9.99, 19.42], [1.9, 12.38, 19.94], [0.63, 5.83, 20.05], [1.9, 14.94, 20.82], [0.64, 8.38, 21.02], [0.63, 10.76, 21.45], [1.9, 17.27, 21.5], [0.64, 13.16, 21.9], [1.9, 6.52, 22.04], [3.16, 9.91, 2.63], [4.43, 12.04, 2.75], [4.43, 7.68, 2.76], [4.43, 3.3, 2.79], [3.16, 5.46, 2.81], [3.16, 1.09, 2.84], [4.43, 9.17, 4.76], [3.17, 11.34, 4.8], [3.17, 6.96, 4.82], [4.43, 13.52, 4.86], [3.17, 2.58, 4.88], [4.43, 4.76, 4.88], [3.17, 8.45, 6.85], [4.43, 10.62, 6.86], [3.17, 12.82, 6.88], [4.43, 6.25, 6.9], [4.43, 1.86, 6.96], [3.16, 4.04, 6.96], [4.43, 12.11, 8.88], [4.44, 7.75, 8.94], [3.17, 9.9, 8.97], [3.17, 5.53, 8.94], [3.2, 14.29, 9.03], [4.43, 3.3, 9.06], [3.21, 11.45, 10.88], [3.18, 7.06, 10.96], [4.49, 13.82, 12.03], [4.44, 4.8, 10.96], [4.44, 9.31, 11.18], [3.17, 15.82, 11.33], [4.43, 11.62, 12.96], [3.19, 5.48, 12.92], [4.43, 7.68, 13.02], [3.14, 9.75, 13.6], [4.44, 3.31, 13.49], [3.2, 12.76, 14.68], [4.43, 6.1, 14.89], [3.2, 15.11, 15.26], [4.44, 8.48, 15.35], [4.43, 10.89, 15.74], [3.18, 4.3, 15.92], [4.44, 13.41, 16.7], [3.17, 6.87, 16.84], [3.17, 9.28, 17.36], [4.43, 15.81, 17.35], [3.17, 11.65, 17.89], [4.43, 5.09, 17.99], [3.17, 14.14, 18.75], [4.43, 7.61, 18.88], [3.17, 16.57, 19.4], [4.43, 9.99, 19.42], [4.43, 12.38, 19.94], [3.16, 5.83, 20.05], [4.43, 14.94, 20.82], [3.16, 8.38, 21.02], [3.16, 10.76, 21.45], [4.43, 17.27, 21.5], [3.16, 13.16, 21.9], [4.42, 6.52, 22.04], [5.69, 9.91, 2.63], [6.96, 12.04, 2.75], [6.96, 7.68, 2.76], [6.96, 3.3, 2.79], [5.69, 5.46, 2.81], [5.69, 1.09, 2.84], [6.96, 9.17, 4.75], [5.69, 11.34, 4.8], [5.7, 6.96, 4.82], [6.96, 13.52, 4.86], [5.7, 2.58, 4.88], [6.96, 4.76, 4.88], [5.7, 8.45, 6.85], [6.96, 10.62, 6.86], [5.69, 12.82, 6.89], [6.96, 6.25, 6.89], [6.95, 1.86, 6.96], [5.7, 4.04, 6.96], [6.96, 12.11, 8.89], [6.96, 7.75, 8.93], [5.7, 9.9, 8.97], [5.7, 5.53, 8.94], [5.67, 14.29, 9.06], [6.96, 3.29, 9.08], [5.67, 11.48, 10.88], [5.7, 7.06, 10.96], [6.93, 13.58, 10.99], [6.98, 4.82, 10.96], [6.96, 9.3, 11.17], [5.74, 15.82, 11.32], [6.95, 11.83, 12.87], [5.68, 5.48, 12.92], [6.96, 7.68, 13.02], [6.89, 14.38, 13.21], [5.73, 9.75, 13.6], [6.96, 3.59, 13.74], [5.68, 12.76, 14.67], [6.96, 6.08, 14.88], [5.69, 15.11, 15.26], [6.98, 8.48, 15.34], [6.96, 10.9, 15.73], [5.68, 4.29, 15.91], [6.96, 13.42, 16.68], [5.7, 6.87, 16.84], [5.7, 9.28, 17.36], [6.96, 15.81, 17.35], [5.7, 11.65, 17.89], [6.95, 5.09, 18.0], [5.7, 14.14, 18.75], [6.96, 7.61, 18.88], [5.69, 16.57, 19.4], [6.96, 9.99, 19.42], [6.96, 12.38, 19.94], [5.69, 5.83, 20.05], [6.96, 14.94, 20.82], [5.69, 8.38, 21.02], [5.69, 10.76, 21.45], [6.95, 17.27, 21.5], [5.69, 13.16, 21.9], [6.95, 6.52, 22.04], [1.95, 13.59, 11.0]]}, "notes_on_the_results": {"doubts": ["For Zn in place of Cu, with one Cu vacancy, at the boundary: the host can rebuild around it into a structure that is 1.73 eV lower in r²SCAN, at the relaxations' settings. That was set aside, so its forms here are only metastable, and a route through rebuilt ones might have a lower top.", "For Zn as an interstitial, or on a site beside an interstitial Cu atom, at the boundary: its highest hop along [11-2] moves 5 atoms at once, by 11.2 Å in all, in a cell only 7.6 Å wide, so its barrier may depend on that width."]}, "run_times": ["search for forms and paths on the learned potential PET-MAD, 27 runs (107 to 217 atoms): 2 to 5,165 s each on 8 vCPUs (AMD EPYC, AMD EPYC 9755, Intel Xeon).", "search for forms and paths on the learned potential PET-MAD, 2 runs (215 to 217 atoms): 9,319 to 23,380 s each on 16 vCPUs (AMD EPYC 9755).", "force constants on the learned potential PET-MAD, from which DFT's optimiser starts, 48 runs (215 to 217 atoms): 100 to 593 s each on 8 vCPUs (AMD EPYC 9755).", "r²SCAN relaxations of forms, paths and saddles in the DFT code, 55 runs (215 to 217 atoms): 11 to 147 s each on one H100.", "r²SCAN single point, with a search for lower electronic states, in the DFT code, 27 runs (215 to 217 atoms): 63 to 84 s each on one H100.", "PBEsol stresses of the perfect crystal, for its lattice, in the DFT code (1 atoms): 4 s on 16 vCPUs (AMD EPYC).", "PBEsol single point, with a search for lower electronic states, in the DFT code, 10 runs (215 to 217 atoms): 27 to 44 s each on one H100.", "RPBE stresses of the perfect crystal, for its lattice, in the DFT code (1 atoms): 5 s on 16 vCPUs (AMD EPYC).", "RPBE single point, with a search for lower electronic states, in the DFT code, 10 runs (215 to 217 atoms): 28 to 39 s each on one H100.", "r²SCAN single point, with a search for lower electronic states, in the DFT code, 7 runs (107 to 216 atoms): 29 to 69 s each on one H200.", "PBEsol single point, with a search for lower electronic states, in the DFT code (216 atoms): 28 s on one H200.", "RPBE single point, with a search for lower electronic states, in the DFT code (216 atoms): 29 s on one H200.", "r²SCAN relaxations of forms, paths and saddles in the DFT code, 11 runs (107 to 108 atoms): 127 to 453 s each on 8 vCPUs (AMD EPYC, Intel Xeon).", "PBEsol single point, with a search for lower electronic states, in the DFT code, 5 runs (107 to 108 atoms): 311 to 593 s each on 8 vCPUs (AMD EPYC, Intel Xeon).", "RPBE single point, with a search for lower electronic states, in the DFT code, 5 runs (107 to 108 atoms): 339 to 633 s each on 8 vCPUs (AMD EPYC, Intel Xeon).", "r²SCAN single point, with a search for lower electronic states, in the DFT code (108 atoms): 371 s on 16 vCPUs (AMD EPYC)."]}